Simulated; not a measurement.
{"formula": "Li5ScPd6", "space_group": "Cmmm", "property": "relaxed structure and formation energy", "method": {"name": "r²SCAN", "program": "dft", "known_error": "On alloys and other crystals with few anions or none in our tests, it missed measured formation enthalpies by 0.05 eV per atom and volumes by 1.5% on average. Its competing phases and elements may have used any of our builds. Put on one zero, their energies agreed within 0.13 meV per atom in nine of ten, but about one magnetic run in fifty ended in another state."}, "notes": ["A learned potential took the relaxation's first steps, and DFT finished it. No distortion of lower symmetry was looked for, except any that an order of spins or orbitals brings, so the crystal may be unstable against one.", "The hull is built from a list of measured and predicted phases of these elements, in the same method. Most of those were relaxed by a learned potential and then loosely by DFT, which in a few left the potential's cell as it was.", "In our tests the cohesive energies of 22 transition metals missed by 0.4 eV per atom on average, and a compound carries its elements' errors in proportion.", "The states at the Fermi level are averaged over about 0.1 eV.", "A label such as Li1 counts that element's sites, in the structure's order.", "Our list of phases has no other structure of this formula, so none was compared."], "structure": {"cell": {"a": 4.274, "b": 12.71, "c": 6.11}, "sites": [["Li", "2a", 0, 0, 0], ["Li", "4i", 0, 0.333, 0], ["Li", "4j", 0, 0.3302, 0.5], ["Sc", "2d", 0, 0, 0.5], ["Pd", "4l", 0, 0.5, 0.2382], ["Pd", "8n", 0, 0.169, 0.2447]], "relaxed_in": "r²SCAN", "before_relaxation": {"source": "a calculated one from the Alexandria database", "space_group": "Cmmm", "cell": {"a": 4.331, "b": 12.888, "c": 6.111}, "sites": [["Li", "2a", 0, 0, 0], ["Li", "4i", 0, 0.3334, 0], ["Li", "4j", 0, 0.3309, 0.5], ["Sc", "2d", 0, 0, 0.5], ["Pd", "4l", 0, 0.5, 0.2395], ["Pd", "8n", 0, 0.1691, 0.2452]]}}, "values": {"formation_energy_eV_per_atom": -0.539, "energy_above_hull_meV_per_atom": 0, "cohesive_energy_eV_per_atom": 3.58, "band_gap_eV": 0.0, "states_at_fermi_level_per_eV_per_atom": 0.21, "unenhanced_sommerfeld_coefficient_mJ_per_K2_per_mol_of_atoms": 0.5, "density_g_per_cm3": 7.19, "volume_Å3_per_atom": 13.83, "magnetic_order": "none", "dimensions_of_bonding": 3, "is_polar": false, "nearest_neighbours_Å": {"Li–Pd": 2.57, "Sc–Pd": 2.65}, "neighbours": {"Li1": "8 Pd (4 at 2.59 and 4 at 2.62 Å), 4 Li at 3.01 Å and 2 Sc at 3.06 Å", "Li2": "8 Pd (4 at 2.57 and 4 at 2.61 Å) and 6 Li (2 at 3.00, 2 at 3.01 and 2 at 3.06 Å)", "Li3": "8 Pd (2 at 2.58, 4 at 2.65 and 2 at 2.69 Å), 4 Li (2 at 2.95 and 2 at 3.06 Å) and 2 Sc at 3.04 Å", "Sc": "8 Pd (4 at 2.65 and 4 at 2.67 Å) and 6 Li (4 at 3.04 and 2 at 3.06 Å)", "Pd1": "6 Li (2 at 2.57, 2 at 2.59 and 2 at 2.69 Å), 2 Sc at 2.67 Å and 5 Pd (1 at 2.91 and 4 at 3.03 Å)", "Pd2": "7 Li at 2.57 to 2.65 Å, 1 Sc at 2.65 Å and 6 Pd at 2.97 to 3.12 Å"}, "lowest_mixture_of_other_formulas": [{"formula": "LiPd", "space_group": "P-6m2", "share_of_atoms": 0.417, "formation_energy_eV_per_atom": -0.413, "structure_is_from": "the Materials Project"}, {"formula": "LiSc2Pd5", "space_group": "Pbam", "share_of_atoms": 0.333, "formation_energy_eV_per_atom": -0.843, "structure_is_by_analogy": true}, {"formula": "Li2Pd", "space_group": "C2/m", "share_of_atoms": 0.25, "formation_energy_eV_per_atom": -0.347, "structure_is_from": "Alexandria"}], "energy_above_that_mixture_meV_per_atom": 0}, "notes_on_the_results": {"notes": ["The formation energy is relative to bcc Li, hcp Sc (ferromagnetic in r²SCAN, unlike the real metal; the moments lower that metal by about 40 meV per Sc atom) and fcc Pd (ferromagnetic in r²SCAN, unlike the real metal; the moments lower that metal by about 10 meV per Pd atom).", "The Li₂Pd in the mixture lies 5 meV per atom below a measured form, which is in space group P6/mmm (COD 1538637).", "The relaxed crystal is itself among the listed phases, one from Alexandria.", "No lower state came from starting with parallel spins."]}, "run_times": {"relaxation_and_ground_state": ["The learned potential PET-MAD, first guess at the structure, which DFT may not use (12 atoms): 13 s on 4 vCPUs (Intel Xeon).", "r²SCAN single point, 5 runs (12 atoms): from 13 s (192 k-points, light settings) to 36 s (540 k-points) on 4 vCPUs (Intel Xeon), summing to 1.9 min.", "r²SCAN relaxation (12 atoms, 216 k-points, 5 steps): 10 s on 16 vCPUs (Intel Xeon).", "r²SCAN single point with band energies (12 atoms, 270 k-points, bands at 220 k-points): 15 s on 16 vCPUs (Intel Xeon).", "Together these used 15 vCPU-minutes."]}}